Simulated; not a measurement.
{"formula": "CaMgAg4", "space_group": "C2/m", "property": "relaxed structure and formation energy", "method": {"name": "r²SCAN", "program": "dft", "known_error": "On alloys and other crystals with few anions or none in our tests, it missed measured formation enthalpies by 0.05 eV per atom and volumes by 1.5% on average. Its competing phases and elements may have used any of our builds. Put on one zero, their energies agreed within 0.13 meV per atom in nine of ten, but about one magnetic run in fifty ended in another state."}, "notes": ["A learned potential took the relaxation's first steps, and DFT finished it. No distortion of lower symmetry was looked for, except any that an order of spins or orbitals brings, so the crystal may be unstable against one.", "The hull is built from a list of measured and predicted phases of these elements, in the same method. Most of those were relaxed by a learned potential and then loosely by DFT, which in a few left the potential's cell as it was.", "In our tests the cohesive energies of 22 transition metals missed by 0.4 eV per atom on average, and a compound carries its elements' errors in proportion.", "The states at the Fermi level are averaged over about 0.1 eV.", "A label such as Ag1 counts that element's sites, in the structure's order.", "The formation energy is relative to fcc Ca, hcp Mg and fcc Ag.", "Our list of phases has no other structure of this formula, so none was compared."], "structure": {"cell": {"a": 9.824, "b": 3.687, "c": 7.005, "beta": 109.67}, "sites": [["Ca", "2a", 0, 0, 0], ["Mg", "2c", 0, 0, 0.5], ["Ag", "4i", 0.3291, 0, 0.1933], ["Ag", "4i", 0.3352, 0, 0.6446]], "relaxed_in": "r²SCAN", "before_relaxation": {"source": "a calculated one from the Alexandria database", "space_group": "C2/m", "cell": {"a": 9.945, "b": 3.702, "c": 7.118, "beta": 110.41}, "sites": [["Ca", "2a", 0, 0, 0], ["Mg", "2c", 0, 0, 0.5], ["Ag", "4i", 0.3299, 0, 0.191], ["Ag", "4i", 0.3364, 0, 0.6454]]}}, "values": {"formation_energy_eV_per_atom": -0.149, "energy_above_hull_meV_per_atom": 77, "cohesive_energy_eV_per_atom": 2.69, "band_gap_eV": 0.0, "states_at_fermi_level_per_eV_per_atom": 0.36, "unenhanced_sommerfeld_coefficient_mJ_per_K2_per_mol_of_atoms": 0.84, "density_g_per_cm3": 6.89, "volume_Å3_per_atom": 19.91, "magnetic_order": "none", "dimensions_of_bonding": 3, "is_polar": false, "nearest_neighbours_Å": {"Ag–Ag": 2.83, "Mg–Ag": 2.85, "Ca–Ag": 3.06}, "neighbours": {"Ca": "10 Ag (2 at 3.06, 4 at 3.08 and 4 at 3.10 Å), 2 Mg at 3.50 Å and 2 Ca at 3.69 Å", "Mg": "10 Ag (4 at 2.85, 4 at 2.90 and 2 at 3.10 Å) and 2 Ca at 3.50 Å", "Ag1": "2 Mg at 2.90 Å, 6 Ag at 2.92 to 3.21 Å and 3 Ca (1 at 3.06 and 2 at 3.10 Å)", "Ag2": "6 Ag at 2.83 to 3.14 Å, 3 Mg (2 at 2.85 and 1 at 3.10 Å) and 2 Ca at 3.08 Å"}, "shortest_distances_of_other_pairs_Å": {"Mg–Mg": 3.69}, "lowest_mixture_of_other_formulas": [{"formula": "Ca2Ag7", "space_group": "Cmcm", "share_of_atoms": 0.5, "formation_energy_eV_per_atom": -0.218, "structure_is_from": "the Materials Project"}, {"formula": "MgAg", "space_group": "Pm-3m", "share_of_atoms": 0.333, "formation_energy_eV_per_atom": -0.211, "structure_is_from": "the Materials Project"}, {"formula": "CaAg2", "space_group": "Imma", "share_of_atoms": 0.167, "formation_energy_eV_per_atom": -0.28, "structure_is_from": "the Materials Project"}], "energy_above_that_mixture_meV_per_atom": 77}, "notes_on_the_results": {"notes": ["No lower state came from starting with parallel spins."]}, "run_times": {"relaxation_and_ground_state": ["The learned potential PET-MAD, first guess at the structure, which DFT may not use (6 atoms): 11 s on 4 vCPUs (Intel Xeon).", "r²SCAN single point, 5 runs (6 atoms): from 11 s (72 k-points, spin-polarised) to 42 s (810 k-points) on 4 vCPUs (Intel Xeon), summing to 2.0 min.", "r²SCAN relaxation, 2 runs (6 atoms): 20 s (400 k-points, 12 steps) and 30 s (810 k-points, 7 steps) on 16 vCPUs (Intel Xeon).", "r²SCAN single point with band energies (6 atoms, 450 k-points, bands at 482 k-points): 6 s on 16 vCPUs (AMD EPYC).", "Together these used 24 vCPU-minutes."]}}